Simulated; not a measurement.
{"title": "On bare bixbyite In₂O₃(111), SiF₄ converts the oxide: one In atom leaves with F ligands, and the rest of the reagent stays", "sort": "conversion", "process": "A model of a step in thermal atomic layer etching. Materials and reagents are varied systematically, so this pair needn't be a known or workable etch.", "surface": "bare bixbyite In₂O₃(111). The reacting atom is one of the top In atoms, chosen for its low coordination. It starts with 5 O as neighbours.", "notation": "Each energy is that of its equation's right side less the left, so it's negative where energy is released. What isn't in square brackets is a gas.", "series": [{"series": "On oxides, SiF₄ converts the oxide: a metal atom leaves with F ligands, and the rest of the reagent stays", "what_changes": "the surface", "here": "bare bixbyite In₂O₃(111)"}, {"series": "On the (111) face of a bixbyite oxide, SiF₄ converts the oxide: a metal atom leaves with F ligands, and the rest of the reagent stays", "what_changes": "the compound", "here": "In₂O₃"}, {"series": "On bare bixbyite In₂O₃(111), a reagent converts the oxide: one In atom leaves with F ligands, and the rest of the reagent stays", "what_changes": "the reagent", "here": "SiF₄"}], "method": {"slab": "The slab was cut from the bulk crystal, with 3 trilayers, of which the lowest is held. Its back is bare and relaxed. For this record DFT relaxed all but the 40 held atoms of the slab's 120 (In₄₈O₇₂), in a periodic cell of 14.32 by 14.32 Å at 120° (1.78 nm²) that is 27.5 Å high.", "dft": "Plane-wave PAW DFT in our DFT code, with a cutoff of 570 eV (around which the plane waves fade out), the Γ point alone, Gaussian smearing of 0.02 eV and a dipole correction. Each gas is one molecule in a box, at the same cutoff. Structures were converged on r²SCAN+rVV10's own forces, to 0.03 eV/Å unless a doubt says otherwise, by our optimiser, in which a learned potential only chooses the next point. Each energy is then a single point with a search for lower electronic states, magnetic ones included. The values in HSE06-D3(BJ), rev-vdW-DF2, RPBE and ωB97M-V are such single points on r²SCAN+rVV10's structures, and not those methods' own minima or saddles. RPBE has no dispersion term, so can put a state that dispersion binds, as it does a large adsorbed molecule, far too high.", "search": "Each changed surface was searched with the potential PET-MAD-S 1.6, learned from r²SCAN without spin, with D3(BJ) added, in 432 relaxations from random starts, short hot dynamics, ligands placed anew and hops of anions. Only forms in which every ligand is whole and bonded to some metal atom or the new centre, and no other metal atom has moved by over 1.6 Å, were counted. Those counts include a deeper search, from new starts and with more moves of anions, for the surface with 1 Si in place of its In atom, and 1 F adsorbed. Molecules' shapes and spins were searched with the learned potential OrbMol-v2. DFT relaxed the lowest one or few of each, and its own lowest is given. A lower form may exist."}, "known_errors": ["This sort of step hasn't been checked against measurements on surfaces.", "A search with twice the effort and another seed led DFT to a form of one of the changed surfaces over 0.1 eV lower in 11 of 46 repeated cases (by up to 1.33 eV). Those repeats were made without any deeper search. On halides, slabs with 1.5 to 2.1 times the atoms changed 12 cases' energies by 0.076 eV on average (2.1% of their mean size), and by at most 0.22. VASP, on the same structures and where it found the same total moments, changed 26 cases' energies by 0.035 eV on average (1.3% of their mean size), and by at most 0.18. A finer k-mesh changed 24 cases' energies by 0.007 eV on average (0.2% of their mean size), and by at most 0.08.", "With two or more ligands on the atom, one search alone can miss a far lower form. ", "Molecules and crystals passed our check of the changes between like cases, against measured or tabulated enthalpies, which include the vibrations that these energies lack. r²SCAN+rVV10's mean errors, with their shares of the enthalpies' mean size, were 0.17 eV (5%) for 19 sublimations of halides, 0.10 eV (9%) for 13 gaseous dimers and adducts, 0.31 eV (33%) for 9 gas reactions that each exchange two to four F for Cl (half of it from InF₃ alone) and 0.33 eV (35%) for 4 reactions that form gaseous acetylacetonates. In the first two groups its values mostly lie above the enthalpies. On r²SCAN+rVV10's structures the four shares were 4, 8, 50 and 52% in HSE06-D3(BJ); 11, 10, 39 and 46% in rev-vdW-DF2; 43, 42, 41 and 53% in RPBE; 4, 5, 35 and 24% in ωB97M-V.", "Energies are electronic ones, extrapolated to no smearing, with no zero-point, thermal or entropy terms and no spin–orbit coupling. They hold for this slab and coverage, and the slab's size wasn't varied for this case.", "These are differences between minima. No barrier was calculated, nor any decomposition of the ligands, and each gas is the one written molecule, though some would condense or form larger ones.", "A conversion counts from the free reagent and the bare surface, so it includes the binding of all that stays. The merely adsorbed reagent may lie far lower, so a negative value doesn't show that the oxide is etched."], "values": [{"quantity": "energy of the conversion", "definition": "[the starting surface] + SiF₄ → [the surface with 1 Si in place of its In atom, and 1 F adsorbed] + InF₃", "eV": {"r²SCAN+rVV10": 2.81, "HSE06-D3(BJ)": 2.76, "rev-vdW-DF2": 2.45, "RPBE": 2.16, "ωB97M-V": 2.6}, "agreement": "The 4 methods with dispersion agree on the sign, and span 0.36 eV, or 13% of r²SCAN+rVV10's value. RPBE, without dispersion, has the same sign as r²SCAN+rVV10."}], "states": {"about": "All of these are r²SCAN+rVV10's, unless a key names another method. An atom's number is its place in the cell, and a bonded neighbour is any atom within about 1.3 times the sum of the covalent radii. A slab's gap and edges are those of the whole thin slab at its k-points, surface states and underside included, so they aren't the material's own. Where a molecule has no bound empty level, its LUMO is a state of its box. The dipole is the whole cell's, and is positive where its positive end is on top. Numbers differ from state to state. Positions are those of the reacting atom, its ligands and their bonded neighbours, or of the atoms around a vacancy, with the vacuum along +z.", "each": [{"state": "the starting surface", "formula": "In₄₈O₇₂", "bonded_neighbours_Å": {"In107": "O116 2.10, O78 2.13, O109 2.13, O110 2.15, O89 2.30"}, "bonds_that_tie_it_to_the_surface_Å": {"In107": [2.1, 2.13, 2.13, 2.15, 2.3]}, "bader_charges_e": {"In107": 1.91}, "gap_eV": {"r²SCAN+rVV10": 1.42, "HSE06-D3(BJ)": 2.39}, "band_edges_from_the_vacuum_eV": {"r²SCAN+rVV10": {"highest_filled": -6.51, "lowest_empty": -5.09}, "HSE06-D3(BJ)": {"highest_filled": -7.19, "lowest_empty": -4.8}}, "dipole_e_Å": 0.0, "positions_Å": "O78 5.51 3.12 10.99; O89 3.23 4.23 12.35; In107 5.17 3.21 13.09; O109 6.97 2.15 13.48; O110 5.53 5.29 13.48; O116 3.66 1.83 13.58"}, {"state": "SiF₄", "formula": "SiF₄", "bonded_neighbours_Å": {"Si1": "F4 1.56, F5 1.56, F2 1.56, F3 1.56"}, "bader_charges_e": {"Si1": 3.4, "F5": -0.85}}, {"state": "the surface with 1 Si in place of its In atom, and 1 F adsorbed", "formula": "In₄₇SiO₇₂F", "other_starts_relaxed_by_dft_lie_higher_by_eV": [0.12, 0.26, 0.26], "bonded_neighbours_Å": {"Si120": "O115 1.64, O109 1.68, O108 1.70, O78 1.70"}, "bonds_that_tie_it_to_the_surface_Å": {"Si120": [1.64, 1.68, 1.7, 1.7]}, "ligands'_bonds_to_metal_atoms_Å": ["F: F121–In102 2.19, F121–In105 2.25"], "bader_charges_e": {"Si120": 3.28, "F121": -0.78}, "gap_eV": {"r²SCAN+rVV10": 1.28, "HSE06-D3(BJ)": 2.27}, "band_edges_from_the_vacuum_eV": {"r²SCAN+rVV10": {"highest_filled": -6.52, "lowest_empty": -5.24}, "HSE06-D3(BJ)": {"highest_filled": -7.22, "lowest_empty": -4.95}}, "dipole_e_Å": -0.16, "positions_Å": "O78 5.58 3.08 11.12; In102 3.43 6.01 12.91; In105 1.88 2.96 13.09; O108 6.86 2.26 13.27; O109 5.57 4.70 13.25; O115 4.19 2.12 13.26; Si120 5.45 3.08 12.81; F121 2.31 4.79 14.33"}, {"state": "InF₃", "formula": "InF₃", "bonded_neighbours_Å": {"In1": "F4 1.92, F3 1.92, F2 1.92"}, "bader_charges_e": {"In1": 2.05, "F2": -0.68, "F3": -0.68, "F4": -0.68}, "homo_lumo_gap_eV": {"r²SCAN+rVV10": 5.51, "HSE06-D3(BJ)": 6.92}, "positions_Å": "In1 8.19 8.15 8.05; F2 9.16 8.44 6.41; F3 6.85 6.77 8.14; F4 8.56 9.23 9.59"}]}, "run_times": ["r²SCAN+rVV10 relaxation in our DFT code, with the learned potential PET-MAD choosing the steps, 5 runs (120 to 121 atoms): 43 to 109 s each on 16 vCPUs (AMD EPYC).", "r²SCAN+rVV10 single point in our DFT code, with a search for lower electronic states, 5 runs (120 to 121 atoms): 70 to 138 s each on 16 vCPUs (AMD EPYC).", "search for low forms with the learned potential PET-MAD and D3(BJ), 3 runs (121 to 122 atoms): 1,758 to 2,730 s each on 16 vCPUs (AMD EPYC).", "search for low forms with the learned potential PET-MAD and D3(BJ), 2 runs (120 to 122 atoms): 1,525 to 2,192 s each on 32 vCPUs (AMD EPYC).", "rev-vdW-DF2 single point in our DFT code, with a search for lower electronic states, 2 runs (120 to 121 atoms): 56 to 100 s each on 16 vCPUs (AMD EPYC).", "RPBE single point in our DFT code, with a search for lower electronic states, 2 runs (120 to 121 atoms): 35 to 65 s each on 16 vCPUs (AMD EPYC, Intel Xeon).", "HSE06-D3(BJ) single point in our DFT code, with a search for lower electronic states (120 atoms): 15 s on one H100.", "ωB97M-V single point in our DFT code, with a search for lower electronic states, 2 runs (120 to 121 atoms): 31 to 35 s each on one H200.", "search for a molecule's low forms with the learned potential OrbMol-v2, 2 runs (4 to 5 atoms): 18 to 20 s each on 8 vCPUs (AMD EPYC).", "r²SCAN+rVV10 relaxation of a molecule in our DFT code, with the learned potential OrbMol-v2 choosing the steps, 2 runs (4 to 5 atoms): 15 to 20 s each on 16 vCPUs (AMD EPYC).", "r²SCAN+rVV10 single point of a molecule in our DFT code, with a search for lower electronic states, 2 runs (4 to 5 atoms): 31 to 34 s each on 8 vCPUs (AMD EPYC).", "rev-vdW-DF2 single point of a molecule in our DFT code, with a search for lower electronic states, 2 runs (4 to 5 atoms): 21 to 24 s each on 8 vCPUs (AMD EPYC).", "RPBE single point of a molecule in our DFT code, with a search for lower electronic states, 2 runs (4 to 5 atoms): 10 to 11 s each on 8 vCPUs (AMD EPYC).", "HSE06-D3(BJ) single point of a molecule in our DFT code, with a search for lower electronic states, 2 runs (4 to 5 atoms): 23 to 26 s each on 8 vCPUs (AMD EPYC).", "ωB97M-V single point of a molecule in our DFT code, with a search for lower electronic states, 2 runs (4 to 5 atoms): 57 to 58 s each on 8 vCPUs (AMD EPYC).", "HSE06-D3(BJ) single point in our DFT code, with a search for lower electronic states (121 atoms): 21 s on one H200."]}